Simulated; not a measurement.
{"formula": "Er2Al", "space_group": "Pnma", "property": "relaxed structure and formation energy", "method": {"name": "r²SCAN", "program": "our DFT code", "known_error": "On compounds of trivalent lanthanides with 4f in the core in our tests, it missed measured volumes by 1.5% and five formation enthalpies by 0.1 eV per atom on average. Its competing phases and elements may have used one too. Put on one zero, their energies agreed within 0.13 meV per atom in nine of ten, but about one magnetic run in fifty ended in another state."}, "notes": ["A learned potential took the relaxation's first steps, and DFT finished it. No distortion of lower symmetry was looked for, except any that an order of spins or orbitals brings, so the crystal may be unstable against one.", "The hull is built from a list of measured and predicted phases of these elements, in the same method. Most of those were relaxed by a learned potential and then loosely by DFT, which in a few left the potential's cell as it was.", "The states at the Fermi level are averaged over about 0.1 eV.", "A label such as Er1 counts that element's sites, in the structure's order.", "Er is calculated as trivalent, with its 4f electrons held in the core, so their moment and levels are left out. Its PAW file is pslibrary's, regenerated with an added f projector that was set by agreement with VASP."], "caution": "Some of these results are doubtful; see the notes after them.", "values": {"formation_energy_eV_per_atom": -0.336, "energy_above_hull_meV_per_atom": 0, "band_gap_eV": 0.0, "states_at_fermi_level_per_eV_per_atom": 0.71, "unenhanced_sommerfeld_coefficient_mJ_per_K2_per_mol_of_atoms": 1.66, "density_g_per_cm3": 7.9, "volume_Å3_per_atom": 25.32, "magnetic_order_without_4f_moments": "none", "dimensions_of_bonding": 3, "is_polar": false, "nearest_neighbours_Å": {"Er–Al": 3.02}, "neighbours": {"Er1": "5 Al (2 at 3.11, 1 at 3.15 and 2 at 3.50 Å) and 8 Er at 3.32 to 3.54 Å", "Er2": "5 Al at 3.02 to 3.39 Å and 8 Er at 3.37 to 3.77 Å", "Al": "10 Er at 3.02 to 3.50 Å"}, "lowest_mixture_of_other_formulas": [{"formula": "Er3Al2", "space_group": "P4_2/mnm", "share_of_atoms": 0.833, "formation_energy_eV_per_atom": -0.377, "structure_is_from": "the Materials Project"}, {"formula": "Er", "share_of_atoms": 0.167}], "energy_above_that_mixture_meV_per_atom": -22}, "measured": ["Measured: density 8.062 g/cm³ (X-ray density)."], "structure": {"cell": {"a": 6.48, "b": 5.033, "c": 9.314}, "sites": [["Er", "4c", 0.0264, 0.25, 0.2103], ["Er", "4c", 0.1896, 0.25, 0.5727], ["Al", "4c", 0.2103, 0.25, 0.8966]], "relaxed_in": "r²SCAN", "before_relaxation": {"source": "a calculated one from the Materials Project", "space_group": "Pnma", "cell": {"a": 6.485, "b": 5.029, "c": 9.316}, "sites": [["Er", "4c", 0.028, 0.25, 0.2101], ["Er", "4c", 0.1886, 0.25, 0.572], ["Al", "4c", 0.2096, 0.25, 0.8959]]}}, "notes_on_the_results": {"notes": ["The formation energy is relative to hcp Er (with weak ferromagnetic 5d moments in r²SCAN; another order or stacking of that metal may lie slightly lower) and fcc Al.", "Learned potentials relaxed some other structures of this formula and put them higher, and DFT didn't calculate them, so one may still be lower. The nearest is in space group P6_3/mmc, and is estimated to lie about 25 meV per atom higher.", "The relaxed crystal is itself among the listed phases, one from the Materials Project, and the Materials Project or the COD lists a sample in its space group.", "Formation energies here have false steps from one lanthanide to the next. The energy above the hull mostly cancels these steps. These calculations overstate the lanthanides' contraction. In our r²SCAN tests against measured cells, insulators' volumes were typically 2% too large with Pr or Nd and 1 to 2% too small with Dy to Tm, against 0.5% too large with Y, La or Lu.", "No lower state came from starting with parallel or opposed spins.", "In r²SCAN the crystal came out without moments, but a metal with much Er can have a lower state with weak 5d moments, as the element has. Its formation energy, and any height above the hull, would then be slightly too high."]}, "run_times": {"relaxation_and_ground_state": ["The learned potential PET-OMat, first guess at the structure, which DFT may not use (12 atoms): 8 s on 4 vCPUs (AMD EPYC).", "Our DFT code, r²SCAN single point, 9 runs (12 atoms): from 7 s (108 k-points, light settings) to 41 s (108 k-points, spin-polarised, light settings) on 4 vCPUs (AMD EPYC), summing to 3.8 min.", "Our DFT code, r²SCAN single point, 2 runs (12 atoms): 11 s (320 k-points) and 17 s (108 k-points, spin-polarised, light settings) on 16 vCPUs.", "Our DFT code, r²SCAN relaxation (12 atoms, 120 k-points, 5 steps): 12 s on 16 vCPUs (AMD EPYC).", "Our DFT code, r²SCAN single point with band energies (12 atoms, 144 k-points, bands at 150 k-points): 10 s on 16 vCPUs (AMD EPYC).", "Together these used 29 vCPU-minutes."]}}